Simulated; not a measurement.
{"formula": "Rh3GaB", "space_group": "P6_3/mmc", "property": "electric field gradients and quadrupole couplings", "method": {"name": "r²SCAN", "program": "dft", "known_error": "In our tests on 74 crystals, 83 quadrupole couplings of various elements lay typically 10% from the measured ones, and within 25% four times in five, though small ones can be far off."}, "notes": ["The gradients are for atoms at rest. Vzz is the tensor's principal value of largest size. A coupling is the size of eQVzz/h, for the isotope's tabulated quadrupole moment Q (Stone, IAEA, INDC(NDS)-0833, 2021)."], "caution": "Some of these results are doubtful; see the notes after them.", "structure": {"cell": {"a": 5.633, "c": 4.665}, "sites": [["Rh", "6h", 0.8259, 0.6518, 0.25], ["Ga", "2c", "1/3", "2/3", 0.25], ["B", "2a", 0, 0, 0]], "relaxed_in": "r²SCAN", "starting_structure": "a calculated one from the Alexandria database"}, "values": {"sites": {"Rh": {"Vzz_1e21_V_per_m2": 2.09, "asymmetry": 0.99}, "Ga": {"Vzz_1e21_V_per_m2": -0.07, "asymmetry": 0.0, "Vzz_axis": "along c", "isotope": "69Ga", "quadrupole_coupling_size_MHz": 0.298, "highest_NQR_line_MHz": 0.149}, "B": {"Vzz_1e21_V_per_m2": 0.23, "asymmetry": 0.0, "isotope": "11B", "quadrupole_coupling_size_MHz": 0.226, "highest_NQR_line_MHz": 0.113}}}, "ground_state": {"method": "r²SCAN", "program": "dft", "energy_above_hull_meV_per_atom": 122, "magnetic_order": "none"}, "notes_on_the_results": {"notes": ["At Ga, a coarser mesh of k-points changes the gradient by 40%.", "By Löwdin's projections, Ga's p orbital along the axis of Vzz holds 0.73 electrons, and the two across it 0.71 each on average. These counts move charge from anions to cations, so they compare only between sites with like neighbours, and to about 0.03 electron. In our tests an imbalance of under 0.2 electron followed the gradient poorly.", "At Rh and B, a coarser mesh of k-points may change the gradient by up to a quarter, or by 0.04 × 10²¹ V/m² where it is small.", "Where the asymmetry is near 1, Vzz's sign and axis say little."]}, "run_times": {"this_property": ["r²SCAN single point with electric field gradients (10 atoms, 4,050 k-points): 12 s on 16 vCPUs (AMD EPYC).", "r²SCAN single point with electric field gradients (10 atoms, 2,016 k-points): 20 s on 4 vCPUs (AMD EPYC).", "r²SCAN single point (10 atoms, 891 k-points): 31 s on 4 vCPUs (Intel Xeon).", "Together these used 6.6 vCPU-minutes."]}}